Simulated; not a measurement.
{"film": "amorphous Zn₂SiO₄", "guest": "Zr", "method": "Plane-wave PAW DFT in our DFT code, at Γ, in fixed periodic cells with one added atom of the guest. Many starts were proposed by a learned potential, and r²SCAN found every structure here, with a cutoff of 330 eV, coarse grids and a held total spin. Energies are single points at those structures, with a free spin and the program's search for lower electronic states, in r²SCAN, r²SCAN+rVV10 and PBEsol at 570 eV, and in HSE06 and DD-PBE0 at 510 eV. (The cutoffs are smooth, and the program's warnings quote their upper ends, 10% higher.) Another method may prefer another site, spin or path than r²SCAN's. DD-PBE0 is PBE0 with 1/ε∞ of exact exchange, here 0.32. A full shell with a wide gap was tested for a magnetic state only in r²SCAN. There is no spin–orbit coupling, and no thermal or zero-point term. A cell's highest filled and lowest empty Kohn–Sham levels are given where they lie at the guest, shifted for its images, which can put them outside the gap.", "cells": "The film is modelled by 5 periodic cells, with no surface, which were chosen from 8 for a low energy and a wide gap. They were quenched from the melt, with springs to keep hot anions from pairing: 5 by the learned potential NEP89, under 1 GPa, at a median of about 8 K/ps. The learned potential PET-MAD-S 1.6 then annealed each briefly and kept whichever of 320 or more local disturbances lowered it, and r²SCAN+rVV10 relaxed it to zero stress. This record uses 2 of them.", "check_against_measurements": "We found no measured energy of solution or charge level to check these against. Ten ions' bonds in silica, two silicate glasses and As₂Se₃ were a mean of 3.7% from those in X-ray absorption, and mostly too long, which missed our mark of 3%. The measured ions have compensating charges nearby, which these lack, and six are in a glass of another composition.", "known_errors": "Cells scatter by a median 0.14 eV, and in 10 trials another seed's first search moved the stablest energy by a mean of 0.15 eV (each about 6% of a typical one), and at worst by 0.65 eV. In cells four times as large, 9 energies at charge +1 moved by a mean of 0.02 eV (about 1%), 16 at +2 by 0.10 eV (2%), and 10 at higher charges by 0.25 eV (5%), and at worst by 0.53 eV. About a tenth of charged sites have a potential that is centred away from the guest, and can be further off. VASP's r²SCAN, at the same structures, differed from 21 energies of solution by a mean of 0.04 eV (1.5%). A search twice as hard found a site over 0.1 eV lower for 16 of 81 charges, and ended that much higher for 3. Real films have rarer and deeper sites, and other defects, than a few small cells do, and their density may differ.", "film_alone": {"atoms_in_a_cell": {"O": 64, "Si": 16, "Zn": 32}, "density_g_per_cm3": 4.56, "r²SCAN_permittivity_at_Γ_as_a_median_of_three_cells": {"static": 9.92, "optical": 3.15}, "gap_at_Γ_eV": {"r²SCAN": 2.85, "r²SCAN+rVV10": 2.79, "PBEsol": 2.27, "HSE06": 4.15, "DD-PBE0": 5.62}}, "definitions": "An energy of solution is that of moving one atom from its own crystal (hcp Zr, relaxed in each semilocal method on a dense mesh), or from the vacuum, to the lowest site found in a cell. Any electrons go to or from the middle of that method's gap. A real contact sets another Fermi level, and each eV higher adds the charge × 1 eV, so a negative energy needn't mean that the metal dissolves. A charge is the whole cell's, and needn't be the guest's oxidation state. Its images are corrected by Kumagai and Oba's scheme. Charges from 0 to +4 were tried. A learned potential relaxed over 100 starts in a cell, in its voids and its bonds, and at each charge r²SCAN relaxed the lowest few and some others. In cell 1 r²SCAN also started from low sites found there for Sn, Mo and Ti. In cell 2 r²SCAN also started from low sites found there for Pt, W and Mn. The guest replaces no atom, so a slow reaction with the film could end lower. A charge has values only if r²SCAN leaves no loose electron, hole or spin in the film in at least half of the cells, though the film's own bonds may take up or give a pair of electrons. A level under 0 or over the gap lies in a band. Two of the film's atoms count as bonded up to 0.33 Å over their covalent radii's sum, unless both are Si, Ge, B or P and they share two or more N, O or C neighbours. A bond is listed as broken or made only if their distance also changes by over 0.5 Å, and a metal's contacts with metals, Si or Ge aren't listed.", "stablest_charge_at_mid-gap": {"r²SCAN": "+4", "r²SCAN+rVV10": "+4", "PBEsol": "+4", "HSE06": "+4", "DD-PBE0": "+4"}, "its_mean_energy_of_solution_eV": {"from_its_crystal": {"r²SCAN": -6.56, "r²SCAN+rVV10": -6.83, "PBEsol": -6.53}, "from_the_free_atom": {"r²SCAN": -12.23, "r²SCAN+rVV10": -12.79, "PBEsol": -13.32, "HSE06": -13.25, "DD-PBE0": -13.74}}, "references'_moments_μB": {"the_free_atom": 4.0}, "methods_agree_on": {"the_sign_from_its_crystal": true, "the_sign_from_the_free_atom": true}, "by_charge": {"+4": {"mean_from_its_crystal_eV": {"r²SCAN": -6.56, "r²SCAN+rVV10": -6.83, "PBEsol": -6.53}, "mean_from_the_free_atom_eV": {"r²SCAN": -12.23, "r²SCAN+rVV10": -12.79, "PBEsol": -13.32, "HSE06": -13.25, "DD-PBE0": -13.74}, "r²SCAN_lowest_sites": {"cell 1": {"from_its_crystal_eV": -6.15, "charge_correction_in_that_eV": 2.34, "film's_bonds_changed": {"broken": {"Zn–O": 31}, "made": {"Zn–O": 26}}, "neighbours_Å": "O 2.07, O 2.07, O 2.08, O 2.14, O 2.20, O 2.29", "guest's_Bader_charge_e": 2.77, "cell's_moment_μB": 0, "atoms_within_3.6_Å_of_the_guest_xyz": "O 0.25 1.41 -1.49; O -0.43 -1.02 -1.75; O 1.06 1.17 1.35; O -1.80 -0.80 0.84; O 1.98 -0.88 -0.42; O -1.52 1.68 0.31; O 1.20 -2.17 1.75; Zn -0.24 2.88 1.10; Zn -0.70 0.42 -3.11; Zn -2.78 0.86 1.51; Si 1.59 1.99 -2.18; Si 3.23 -0.11 -1.11; Si 0.24 -2.30 -2.55; Zn -2.45 2.10 -1.33; Zn 2.04 -2.92 -0.14; Si -2.60 -2.22 1.01; Si 2.17 1.32 2.54"}, "cell 2": {"from_its_crystal_eV": -6.97, "charge_correction_in_that_eV": 1.78, "film's_bonds_changed": {"broken": {"Zn–O": 33}, "made": {"Zn–O": 30}}, "neighbours_Å": "O 1.98, O 2.00, O 2.14, O 2.21, O 2.31, O 2.31, O 2.96", "guest's_Bader_charge_e": 2.78, "cell's_moment_μB": 0, "atoms_within_3.6_Å_of_the_guest_xyz": "O -1.85 -0.68 0.19; O -0.42 1.91 0.43; O 1.73 0.08 -1.25; O -0.17 -0.10 2.20; O -0.87 0.45 -2.09; O 1.61 -1.58 0.52; Si 2.60 -1.19 -0.71; O -0.62 -2.86 -0.43; Zn -0.27 1.84 2.73; O 2.63 1.41 1.50; Si -3.42 -0.32 0.23; Zn -1.88 -2.76 1.10; Si -0.52 1.70 -3.08; Si -1.13 3.35 0.65"}}}}, "charges_with_no_value": {"0": "In r²SCAN an electron lies in the film, away from the guest, in most or all of the cells.", "+1": "In r²SCAN an electron lies in the film, away from the guest, in most or all of the cells.", "+2": "In r²SCAN an electron lies in the film, away from the guest, in most or all of the cells.", "+3": "In r²SCAN an electron lies in the film, away from the guest, in most or all of the cells."}, "run_times": ["the guest's starting places, by geometry alone, 2 runs: 7 s each on 4 vCPUs (AMD EPYC 9755).", "relaxations with a learned potential, and not DFT, 20 runs (113 atoms): 4 to 18 s each on one shared H100.", "relaxations at each charge, in r²SCAN at the searches' cutoff, in our DFT code, 2 runs (113 atoms): 84 to 89 s each on one H100.", "relaxations at each charge, in r²SCAN at the searches' cutoff, in our DFT code, 6 runs (113 atoms): 120 to 1,322 s each on 4 vCPUs (AMD EPYC 9755).", "single points in r²SCAN, then r²SCAN+rVV10, then PBEsol, with the search for lower states, in our DFT code, 6 runs (112 to 113 atoms): 65 to 244 s each on 8 vCPUs (AMD EPYC, AMD EPYC 9755).", "single points in HSE06, then DD-PBE0, with the search for lower states, in our DFT code, 2 runs (112 atoms): 13 to 15 s each on one H200.", "relaxations of the film with the guest taken out, in r²SCAN at the searches' cutoff, in our DFT code, 2 runs (112 atoms): 395 to 2,112 s each on 4 vCPUs (AMD EPYC 9755).", "single points in r²SCAN, with the search for lower states, in our DFT code, 2 runs (112 atoms): 113 to 134 s each on 8 vCPUs (AMD EPYC 9755).", "single points in HSE06, then DD-PBE0, with the search for lower states, in our DFT code, 4 runs (113 atoms): 15 to 38 s each on one H100.", "the free atom in r²SCAN, in our DFT code (1 atoms): 1,480 s on 8 vCPUs (AMD EPYC 9755).", "the free atom in r²SCAN+rVV10, in our DFT code (1 atoms): 1,393 s on 8 vCPUs (AMD EPYC 9755).", "the free atom in PBEsol, in our DFT code (1 atoms): 1,204 s on 8 vCPUs (AMD EPYC 9755).", "the free atom in HSE06, in our DFT code (1 atoms): 2,988 s on 8 vCPUs (AMD EPYC 9755).", "the free atom in DD-PBE0, in our DFT code (1 atoms): 1,282 s on 8 vCPUs (AMD EPYC 9755).", "the guest's own crystal, relaxed in r²SCAN, in our DFT code (2 atoms): 22 s on 8 vCPUs (AMD EPYC 9755).", "the guest's own crystal, relaxed in r²SCAN+rVV10, in our DFT code (2 atoms): 23 s on 8 vCPUs (AMD EPYC 9755).", "the guest's own crystal, relaxed in PBEsol, in our DFT code (2 atoms): 19 s on 8 vCPUs (AMD EPYC 9755)."]}